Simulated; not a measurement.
{"series": "Hf0.5Zr0.5O2 with 2 X on cation sites and 2 Ta on cation sites, in a cell of 32 formula units, as a (001) film at -2% strain", "what_changes": "the element X", "about": "These values are gathered from the members' own records, and the series may have further members that aren't given here. A pair of members is compared in the methods that have both. The methods disagree on it if two put it in opposite orders, each by more than any stated margin, and it's otherwise too close to tell if one is within that margin. Signs are counted likewise. A percentage is null where the mean size is within the margin. Agreement between methods doesn't show that they're right.", "quantities": [{"quantity": "the monoclinic (P2₁/c) phase's energy over that of the polar phase in the film's named orientation, in meV per formula unit", "methods_and_checks": ["DFT, from structures that the learned potential PET-MAD proposed. Each semilocal functional has its own relaxations, and any other method is a single point on those of r²SCAN+rVV10. A film is a bulk cell, strained from its own composition's stress-free polar phase. This phase takes its lowest orientation on that plane in r²SCAN+rVV10, while the polar one that it's set against isn't turned. The other methods mostly keep that orientation, which needn't be their lowest. The nearest checks against measurements follow, for r²SCAN+rVV10. The tetragonal phase's energy over the monoclinic's at 0 K, against the heats of that change in hot HfO2 and ZrO2: 28% too high on 2 values (mark 30%); the change is 98% off. This missed our marks. Whether the dopants with which one lab found a high remanent polarisation (Y, La, Sr, Ba, Nd, Sm and Er) favour polar over monoclinic HfO2, at 6.25%, more than those with a low one (Al, Ga, In, Mg, Co and Ni): 42 of 42 pairs go the right way. This met our marks. The order within either group wasn't tested. Which way HfO2's phases move with more Y, Sr, Ba, Mg or Ce, against experiment: 5 of 6 go the right way. This met our marks. The wrong one is Mg's."], "members": [{"member": "Y", "r²SCAN+rVV10": -23.3, "r²SCAN": -39.1, "PBEsol": -39.3, "LDA": -26.3, "HSE06": -45.5}, {"member": "La", "r²SCAN+rVV10": -8.7, "r²SCAN": -26.7, "PBEsol": -25.1, "LDA": -9.5, "HSE06": -36.5}, {"member": "Al", "r²SCAN+rVV10": -32.9, "r²SCAN": -46.0, "PBEsol": -49.1, "LDA": -39.0, "HSE06": -55.3}], "agreement": {"margin": 2.0, "all methods": {"on_each_member's_sign": {"agree": 3, "disagree": 0}, "on_each_pair's_order": {"agree": 3, "disagree": 0}}, "r²SCAN against r²SCAN+rVV10": {"on_each_member's_sign": {"agree": 3, "disagree": 0}, "on_each_pair's_order": {"agree": 3, "disagree": 0}, "mean_difference": -15.6, "mean_absolute_difference_as_percent_of_the_mean_size": 72.3, "mean_absolute_difference_in_changes_between_members_as_percent_of_their_mean_size": 20.2}, "PBEsol against r²SCAN+rVV10": {"on_each_member's_sign": {"agree": 3, "disagree": 0}, "on_each_pair's_order": {"agree": 3, "disagree": 0}, "mean_difference": -16.2, "mean_absolute_difference_as_percent_of_the_mean_size": 74.9}, "LDA against r²SCAN+rVV10": {"on_each_member's_sign": {"agree": 3, "disagree": 0}, "on_each_pair's_order": {"agree": 3, "disagree": 0}, "mean_difference": -3.3, "mean_absolute_difference_as_percent_of_the_mean_size": 15.3, "mean_absolute_difference_in_changes_between_members_as_percent_of_their_mean_size": 21.9}, "HSE06 against r²SCAN+rVV10": {"on_each_member's_sign": {"agree": 3, "disagree": 0}, "on_each_pair's_order": {"agree": 3, "disagree": 0}, "mean_difference": -24.1, "mean_absolute_difference_as_percent_of_the_mean_size": 111.6, "mean_absolute_difference_in_changes_between_members_as_percent_of_their_mean_size": 23.1}}}, {"quantity": "the tetragonal (P4₂/nmc) phase's energy over that of the polar phase in the film's named orientation, in meV per formula unit", "methods_and_checks": ["DFT, from structures that the learned potential PET-MAD proposed. Each semilocal functional has its own relaxations, and any other method is a single point on those of r²SCAN+rVV10. A film is a bulk cell, strained from its own composition's stress-free polar phase. This phase takes its lowest orientation on that plane in r²SCAN+rVV10, while the polar one that it's set against isn't turned. The other methods mostly keep that orientation, which needn't be their lowest. The nearest checks against measurements follow, for r²SCAN+rVV10. The tetragonal phase's energy over the monoclinic's at 0 K, against the heats of that change in hot HfO2 and ZrO2: 28% too high on 2 values (mark 30%); the change is 98% off. This missed our marks. Whether the dopants with which one lab found a high remanent polarisation (Y, La, Sr, Ba, Nd, Sm and Er) favour polar over monoclinic HfO2, at 6.25%, more than those with a low one (Al, Ga, In, Mg, Co and Ni): 42 of 42 pairs go the right way. This met our marks. The order within either group wasn't tested. Which way HfO2's phases move with more Y, Sr, Ba, Mg or Ce, against experiment: 5 of 6 go the right way. This met our marks. The wrong one is Mg's."], "members": [{"member": "Y", "note": "Its own record lists a doubt. Of the Hf and Zr that could have eight bonds in the tetragonal cell, fewer keep them in r²SCAN (29%) than in r²SCAN+rVV10 (100%). So that cell has distorted there, and part of the difference between the functionals is one of structure.", "r²SCAN+rVV10": 26.4, "PBEsol": 24.8, "LDA": 11.6, "HSE06": 24.6}, {"member": "La", "note": "Its own record lists a doubt. Of the Hf and Zr that could have eight bonds in the tetragonal cell, fewer keep them in r²SCAN (21%) than in r²SCAN+rVV10 (100%). So that cell has distorted there, and part of the difference between the functionals is one of structure.", "r²SCAN+rVV10": 12.4, "PBEsol": 10.8, "LDA": -1.2, "HSE06": 10.9}, {"member": "Al", "note": "Its own record lists a doubt. The cell that is listed as tetragonal is so only on average. It has distorted with the cell's own period, and only 36% of the Hf and Zr that could have eight bonds keep them. An undistorted tetragonal phase would lie higher.", "r²SCAN+rVV10": 14.7, "r²SCAN": 10.7, "PBEsol": 12.9, "LDA": 12.7}]}, {"quantity": "the best-oriented polar phase's energy over that of the polar phase in the film's named orientation, in meV per formula unit", "methods_and_checks": ["DFT, from structures that the learned potential PET-MAD proposed. Each semilocal functional has its own relaxations, and any other method is a single point on those of r²SCAN+rVV10. A film is a bulk cell, strained from its own composition's stress-free polar phase. This phase takes its lowest orientation on that plane in r²SCAN+rVV10, while the polar one that it's set against isn't turned. The other methods mostly keep that orientation, which needn't be their lowest. The nearest checks against measurements follow, for r²SCAN+rVV10. The tetragonal phase's energy over the monoclinic's at 0 K, against the heats of that change in hot HfO2 and ZrO2: 28% too high on 2 values (mark 30%); the change is 98% off. This missed our marks. Whether the dopants with which one lab found a high remanent polarisation (Y, La, Sr, Ba, Nd, Sm and Er) favour polar over monoclinic HfO2, at 6.25%, more than those with a low one (Al, Ga, In, Mg, Co and Ni): 42 of 42 pairs go the right way. This met our marks. The order within either group wasn't tested. Which way HfO2's phases move with more Y, Sr, Ba, Mg or Ce, against experiment: 5 of 6 go the right way. This met our marks. The wrong one is Mg's."], "members": [{"member": "Y", "r²SCAN+rVV10": -23.3, "r²SCAN": -21.5, "PBEsol": -22.2, "LDA": -23.9, "HSE06": -26.5}, {"member": "La", "r²SCAN+rVV10": -22.3, "r²SCAN": -20.3, "PBEsol": -21.4, "LDA": -23.0, "HSE06": -25.7}, {"member": "Al", "r²SCAN+rVV10": -13.8, "r²SCAN": -10.8, "PBEsol": -14.6, "LDA": -17.9, "HSE06": -19.6}], "agreement": {"margin": 2.0, "all methods": {"on_each_member's_sign": {"agree": 3, "disagree": 0}, "on_each_pair's_order": {"agree": 2, "disagree": 0, "too_close_to_tell": 1}}, "r²SCAN against r²SCAN+rVV10": {"on_each_member's_sign": {"agree": 3, "disagree": 0}, "on_each_pair's_order": {"agree": 2, "disagree": 0, "too_close_to_tell": 1}, "mean_difference": 2.27, "mean_absolute_difference_as_percent_of_the_mean_size": 11.4, "mean_absolute_difference_in_changes_between_members_as_percent_of_their_mean_size": 12.6}, "PBEsol against r²SCAN+rVV10": {"on_each_member's_sign": {"agree": 3, "disagree": 0}, "on_each_pair's_order": {"agree": 2, "disagree": 0, "too_close_to_tell": 1}, "mean_difference": 0.4, "mean_absolute_difference_as_percent_of_the_mean_size": 4.7, "mean_absolute_difference_in_changes_between_members_as_percent_of_their_mean_size": 20.0}, "LDA against r²SCAN+rVV10": {"on_each_member's_sign": {"agree": 3, "disagree": 0}, "on_each_pair's_order": {"agree": 2, "disagree": 0, "too_close_to_tell": 1}, "mean_difference": -1.8, "mean_absolute_difference_as_percent_of_the_mean_size": 9.1, "mean_absolute_difference_in_changes_between_members_as_percent_of_their_mean_size": 36.8}, "HSE06 against r²SCAN+rVV10": {"on_each_member's_sign": {"agree": 3, "disagree": 0}, "on_each_pair's_order": {"agree": 2, "disagree": 0, "too_close_to_tell": 1}, "mean_difference": -4.13, "mean_absolute_difference_as_percent_of_the_mean_size": 20.9, "mean_absolute_difference_in_changes_between_members_as_percent_of_their_mean_size": 27.4}}}, {"quantity": "the polar phase's gap, in eV", "methods_and_checks": ["DFT, from structures that the learned potential PET-MAD proposed. Each semilocal functional has its own relaxations, and any other method is a single point on those of r²SCAN+rVV10. A film is a bulk cell, strained from its own composition's stress-free polar phase. The gap counts a defect's level. The nearest checks against measurements follow. The HSE06 gap, against a film of Hf0.5Zr0.5O2: 6% too high on 1 value (mark 10%). This met our marks."], "members": [{"member": "Y", "r²SCAN+rVV10": 4.2, "r²SCAN": 4.2, "PBEsol": 3.68, "LDA": 3.68, "HSE06": 5.34}, {"member": "La", "r²SCAN+rVV10": 4.12, "r²SCAN": 4.12, "PBEsol": 3.61, "LDA": 3.6, "HSE06": 5.25}, {"member": "Al", "r²SCAN+rVV10": 4.15, "r²SCAN": 4.17, "PBEsol": 3.65, "LDA": 3.64, "HSE06": 5.3}], "agreement": {"margin": 0.03, "all methods": {"on_each_member's_sign": {"agree": 3, "disagree": 0}, "on_each_pair's_order": {"agree": 1, "disagree": 0, "too_close_to_tell": 2}}, "r²SCAN against r²SCAN+rVV10": {"on_each_member's_sign": {"agree": 3, "disagree": 0}, "on_each_pair's_order": {"agree": 1, "disagree": 0, "too_close_to_tell": 2}, "mean_difference": 0.00667, "mean_absolute_difference_as_percent_of_the_mean_size": 0.2, "mean_absolute_difference_in_changes_between_members_as_percent_of_their_mean_size": 25.0}, "PBEsol against r²SCAN+rVV10": {"on_each_member's_sign": {"agree": 3, "disagree": 0}, "on_each_pair's_order": {"agree": 1, "disagree": 0, "too_close_to_tell": 2}, "mean_difference": -0.51, "mean_absolute_difference_as_percent_of_the_mean_size": 12.3, "mean_absolute_difference_in_changes_between_members_as_percent_of_their_mean_size": 25.0}, "LDA against r²SCAN+rVV10": {"on_each_member's_sign": {"agree": 3, "disagree": 0}, "on_each_pair's_order": {"agree": 2, "disagree": 0, "too_close_to_tell": 1}, "mean_difference": -0.517, "mean_absolute_difference_as_percent_of_the_mean_size": 12.4, "mean_absolute_difference_in_changes_between_members_as_percent_of_their_mean_size": 12.5}, "HSE06 against r²SCAN+rVV10": {"on_each_member's_sign": {"agree": 3, "disagree": 0}, "on_each_pair's_order": {"agree": 2, "disagree": 0, "too_close_to_tell": 1}, "mean_difference": 1.14, "mean_absolute_difference_as_percent_of_the_mean_size": 27.4, "mean_absolute_difference_in_changes_between_members_as_percent_of_their_mean_size": 25.0}}}, {"quantity": "the barrier to uniform reversal by the tetragonal structure, in meV per formula unit", "methods_and_checks": ["DFT, from structures that the learned potential PET-MAD proposed. Each semilocal functional has its own relaxations, and any other method is a single point on those of r²SCAN+rVV10. A film is a bulk cell, strained from its own composition's stress-free polar phase. A barrier is its top over the starting state, so it leaves out the larger climb from any lower structure on the way. Barriers have no measured values. The nearest checks against measurements follow, for r²SCAN+rVV10. The steepest slope of a uniform reversal's energy against its polarisation, on the route where it's least, against the coercive fields along c of (111) HfO2 films with Ce, Y or Zr: 7.7 times as large on 5 values (mark 50%). This missed our marks. Films switch by nuclei and moving walls."], "members": [{"member": "Y", "r²SCAN+rVV10": 53.4, "r²SCAN": 53.8, "PBEsol": 49.5, "LDA": 45.3, "HSE06": 49.5}, {"member": "La", "r²SCAN+rVV10": 41.6, "r²SCAN": 41.5, "PBEsol": 37.3, "LDA": 32.2, "HSE06": 38.9}, {"member": "Al", "r²SCAN+rVV10": 66.1, "r²SCAN": 63.4, "PBEsol": 62.2, "LDA": 58.9, "HSE06": 58.7}], "agreement": {"margin": 2.0, "all methods": {"on_each_member's_sign": {"agree": 3, "disagree": 0}, "on_each_pair's_order": {"agree": 3, "disagree": 0}}, "r²SCAN against r²SCAN+rVV10": {"on_each_member's_sign": {"agree": 3, "disagree": 0}, "on_each_pair's_order": {"agree": 3, "disagree": 0}, "mean_difference": -0.8, "mean_absolute_difference_as_percent_of_the_mean_size": 2.0, "mean_absolute_difference_in_changes_between_members_as_percent_of_their_mean_size": 12.7}, "PBEsol against r²SCAN+rVV10": {"on_each_member's_sign": {"agree": 3, "disagree": 0}, "on_each_pair's_order": {"agree": 3, "disagree": 0}, "mean_difference": -4.03, "mean_absolute_difference_as_percent_of_the_mean_size": 7.5, "mean_absolute_difference_in_changes_between_members_as_percent_of_their_mean_size": 1.6}, "LDA against r²SCAN+rVV10": {"on_each_member's_sign": {"agree": 3, "disagree": 0}, "on_each_pair's_order": {"agree": 3, "disagree": 0}, "mean_difference": -8.23, "mean_absolute_difference_as_percent_of_the_mean_size": 15.3, "mean_absolute_difference_in_changes_between_members_as_percent_of_their_mean_size": 9.0}, "HSE06 against r²SCAN+rVV10": {"on_each_member's_sign": {"agree": 3, "disagree": 0}, "on_each_pair's_order": {"agree": 3, "disagree": 0}, "mean_difference": -4.67, "mean_absolute_difference_as_percent_of_the_mean_size": 8.7, "mean_absolute_difference_in_changes_between_members_as_percent_of_their_mean_size": 19.2}}}, {"quantity": "the barrier to uniform reversal across the cation planes, in meV per formula unit", "methods_and_checks": ["DFT, from structures that the learned potential PET-MAD proposed. Each semilocal functional has its own relaxations, and any other method is a single point on those of r²SCAN+rVV10. A film is a bulk cell, strained from its own composition's stress-free polar phase. A barrier is its top over the starting state, so it leaves out the larger climb from any lower structure on the way. Barriers have no measured values. The nearest checks against measurements follow, for r²SCAN+rVV10. The steepest slope of a uniform reversal's energy against its polarisation, on the route where it's least, against the coercive fields along c of (111) HfO2 films with Ce, Y or Zr: 7.7 times as large on 5 values (mark 50%). This missed our marks. Films switch by nuclei and moving walls."], "members": [{"member": "Y", "r²SCAN+rVV10": 126.9, "r²SCAN": 138.2, "PBEsol": 127.7, "LDA": 126.2, "HSE06": 151.9}, {"member": "La", "r²SCAN+rVV10": 119.8, "r²SCAN": 128.4, "PBEsol": 121.7, "LDA": 123.1, "HSE06": 144.5}, {"member": "Al", "r²SCAN+rVV10": 126.7, "r²SCAN": 137.9, "PBEsol": 126.7, "LDA": 125.1, "HSE06": 150.9}], "agreement": {"margin": 2.0, "all methods": {"on_each_member's_sign": {"agree": 3, "disagree": 0}, "on_each_pair's_order": {"agree": 1, "disagree": 0, "too_close_to_tell": 2}}, "r²SCAN against r²SCAN+rVV10": {"on_each_member's_sign": {"agree": 3, "disagree": 0}, "on_each_pair's_order": {"agree": 2, "disagree": 0, "too_close_to_tell": 1}, "mean_difference": 10.4, "mean_absolute_difference_as_percent_of_the_mean_size": 8.3, "mean_absolute_difference_in_changes_between_members_as_percent_of_their_mean_size": 38.0}, "PBEsol against r²SCAN+rVV10": {"on_each_member's_sign": {"agree": 3, "disagree": 0}, "on_each_pair's_order": {"agree": 2, "disagree": 0, "too_close_to_tell": 1}, "mean_difference": 0.9, "mean_absolute_difference_as_percent_of_the_mean_size": 0.7, "mean_absolute_difference_in_changes_between_members_as_percent_of_their_mean_size": 26.8}, "LDA against r²SCAN+rVV10": {"on_each_member's_sign": {"agree": 3, "disagree": 0}, "on_each_pair's_order": {"agree": 1, "disagree": 0, "too_close_to_tell": 2}, "mean_difference": 0.333, "mean_absolute_difference_as_percent_of_the_mean_size": 1.5, "mean_absolute_difference_in_changes_between_members_as_percent_of_their_mean_size": 69.0}, "HSE06 against r²SCAN+rVV10": {"on_each_member's_sign": {"agree": 3, "disagree": 0}, "on_each_pair's_order": {"agree": 2, "disagree": 0, "too_close_to_tell": 1}, "mean_difference": 24.6, "mean_absolute_difference_as_percent_of_the_mean_size": 19.8, "mean_absolute_difference_in_changes_between_members_as_percent_of_their_mean_size": 11.3}}}, {"quantity": "the barrier on the lowest free path found, in meV per formula unit", "methods_and_checks": ["DFT, from structures that the learned potential PET-MAD proposed. Each semilocal functional has its own relaxations, and any other method is a single point on those of r²SCAN+rVV10. A film is a bulk cell, strained from its own composition's stress-free polar phase. A barrier is its top over the starting state, so it leaves out the larger climb from any lower structure on the way. On a free path the rows of atoms needn't reverse in step, so its barrier depends on the cell's size. The main method is r²SCAN+rVV10. The other methods have only the saddle that is highest in the main one. Barriers have no measured values. The nearest checks against measurements follow, for r²SCAN+rVV10. The steepest slope of a uniform reversal's energy against its polarisation, on the route where it's least, against the coercive fields along c of (111) HfO2 films with Ce, Y or Zr: 7.7 times as large on 5 values (mark 50%). This missed our marks. Films switch by nuclei and moving walls."], "members": [{"member": "Y", "note": "Its own record lists a doubt. In PET-MAD the free path passes through a structure 39 meV per formula unit below both polar states. The barrier that is given counts from the start, and the climb out of that structure is larger.", "r²SCAN+rVV10": 32.9, "r²SCAN": 32.8, "PBEsol": 30.8, "LDA": 34.6, "HSE06": 35.8}, {"member": "La", "r²SCAN+rVV10": 29.5, "r²SCAN": 31.1, "PBEsol": 25.7, "LDA": 15.1, "HSE06": 29.0}, {"member": "Al", "note": "Its own record lists a doubt. In PET-MAD the free path passes through a structure 43 meV per formula unit below both polar states. The barrier that is given counts from the start, and the climb out of that structure is larger.", "r²SCAN+rVV10": 35.4, "r²SCAN": 37.0, "PBEsol": 34.5, "LDA": 35.6, "HSE06": 39.3}], "agreement": {"margin": 2.0, "all methods": {"on_each_member's_sign": {"agree": 3, "disagree": 0}, "on_each_pair's_order": {"agree": 1, "disagree": 0, "too_close_to_tell": 2}}, "r²SCAN against r²SCAN+rVV10": {"on_each_member's_sign": {"agree": 3, "disagree": 0}, "on_each_pair's_order": {"agree": 2, "disagree": 0, "too_close_to_tell": 1}, "mean_difference": 1.03, "mean_absolute_difference_as_percent_of_the_mean_size": 3.4, "mean_absolute_difference_in_changes_between_members_as_percent_of_their_mean_size": 28.8}, "PBEsol against r²SCAN+rVV10": {"on_each_member's_sign": {"agree": 3, "disagree": 0}, "on_each_pair's_order": {"agree": 3, "disagree": 0}, "mean_difference": -2.27, "mean_absolute_difference_as_percent_of_the_mean_size": 7.0, "mean_absolute_difference_in_changes_between_members_as_percent_of_their_mean_size": 49.2}, "LDA against r²SCAN+rVV10": {"on_each_member's_sign": {"agree": 3, "disagree": 0}, "on_each_pair's_order": {"agree": 2, "disagree": 0, "too_close_to_tell": 1}, "mean_difference": -4.17, "mean_absolute_difference_as_percent_of_the_mean_size": 16.7, "mean_absolute_difference_in_changes_between_members_as_percent_of_their_mean_size": 272.9}, "HSE06 against r²SCAN+rVV10": {"on_each_member's_sign": {"agree": 3, "disagree": 0}, "on_each_pair's_order": {"agree": 3, "disagree": 0}, "mean_difference": 2.1, "mean_absolute_difference_as_percent_of_the_mean_size": 7.5, "mean_absolute_difference_in_changes_between_members_as_percent_of_their_mean_size": 74.6}}}, {"quantity": "the polarisation that reverses by the tetragonal structure, in μC/cm²", "methods_and_checks": ["DFT, from structures that the learned potential PET-MAD proposed. Each semilocal functional has its own relaxations, and any other method is a single point on those of r²SCAN+rVV10. A film is a bulk cell, strained from its own composition's stress-free polar phase. The nearest checks against measurements follow, for r²SCAN+rVV10. The polarisation by the tetragonal route, against spontaneous ones inferred from Y-doped HfO2 films: 12% off on 3 values (mark 20%). This met our marks. That polarisation, against √3 times the remanent one of (111) HfO2 films with Ce, Y or Zr: 2.1 times as large on 5 values (mark 20%); the changes are 46% off; 2 of 2 go the right way. This missed our marks. A remanent value counts only the part of a film that is polar and switches."], "members": [{"member": "Y", "r²SCAN+rVV10": 59.3, "r²SCAN": 57.6, "PBEsol": 59.5, "LDA": 60.8}, {"member": "La", "r²SCAN+rVV10": 56.9, "r²SCAN": 55.3, "PBEsol": 56.8, "LDA": 57.6}, {"member": "Al", "r²SCAN+rVV10": 56.8, "r²SCAN": 54.8, "PBEsol": 57.2, "LDA": 59.0}], "agreement": {"margin": 0.3, "all methods": {"on_each_member's_sign": {"agree": 3, "disagree": 0}, "on_each_pair's_order": {"agree": 2, "disagree": 1}}, "r²SCAN against r²SCAN+rVV10": {"on_each_member's_sign": {"agree": 3, "disagree": 0}, "on_each_pair's_order": {"agree": 2, "disagree": 0, "too_close_to_tell": 1}, "mean_difference": -1.77, "mean_absolute_difference_as_percent_of_the_mean_size": 3.1, "mean_absolute_difference_in_changes_between_members_as_percent_of_their_mean_size": 16.0}, "PBEsol against r²SCAN+rVV10": {"on_each_member's_sign": {"agree": 3, "disagree": 0}, "on_each_pair's_order": {"agree": 2, "disagree": 0, "too_close_to_tell": 1}, "mean_difference": 0.167, "mean_absolute_difference_as_percent_of_the_mean_size": 0.4, "mean_absolute_difference_in_changes_between_members_as_percent_of_their_mean_size": 20.0}, "LDA against r²SCAN+rVV10": {"on_each_member's_sign": {"agree": 3, "disagree": 0}, "on_each_pair's_order": {"agree": 2, "disagree": 0, "too_close_to_tell": 1}, "mean_difference": 1.47, "mean_absolute_difference_as_percent_of_the_mean_size": 2.5, "mean_absolute_difference_in_changes_between_members_as_percent_of_their_mean_size": 60.0}}}, {"quantity": "the polarisation that reverses across the cation planes, in μC/cm²", "methods_and_checks": ["DFT, from structures that the learned potential PET-MAD proposed. Each semilocal functional has its own relaxations, and any other method is a single point on those of r²SCAN+rVV10. A film is a bulk cell, strained from its own composition's stress-free polar phase. The nearest checks against measurements follow, for r²SCAN+rVV10. The polarisation by the tetragonal route, against spontaneous ones inferred from Y-doped HfO2 films: 12% off on 3 values (mark 20%). This met our marks. That polarisation, against √3 times the remanent one of (111) HfO2 films with Ce, Y or Zr: 2.1 times as large on 5 values (mark 20%); the changes are 46% off; 2 of 2 go the right way. This missed our marks. A remanent value counts only the part of a film that is polar and switches."], "members": [{"member": "Y", "r²SCAN+rVV10": 66.1, "r²SCAN": 67.1, "PBEsol": 66.2, "LDA": 67.0}, {"member": "La", "r²SCAN+rVV10": 67.2, "r²SCAN": 68.1, "PBEsol": 67.7, "LDA": 68.8}, {"member": "Al", "r²SCAN+rVV10": 70.5, "r²SCAN": 71.8, "PBEsol": 70.4, "LDA": 70.8}], "agreement": {"margin": 0.3, "all methods": {"on_each_member's_sign": {"agree": 3, "disagree": 0}, "on_each_pair's_order": {"agree": 3, "disagree": 0}}, "r²SCAN against r²SCAN+rVV10": {"on_each_member's_sign": {"agree": 3, "disagree": 0}, "on_each_pair's_order": {"agree": 3, "disagree": 0}, "mean_difference": 1.07, "mean_absolute_difference_as_percent_of_the_mean_size": 1.6, "mean_absolute_difference_in_changes_between_members_as_percent_of_their_mean_size": 9.1}, "PBEsol against r²SCAN+rVV10": {"on_each_member's_sign": {"agree": 3, "disagree": 0}, "on_each_pair's_order": {"agree": 3, "disagree": 0}, "mean_difference": 0.167, "mean_absolute_difference_as_percent_of_the_mean_size": 0.3, "mean_absolute_difference_in_changes_between_members_as_percent_of_their_mean_size": 13.6}, "LDA against r²SCAN+rVV10": {"on_each_member's_sign": {"agree": 3, "disagree": 0}, "on_each_pair's_order": {"agree": 3, "disagree": 0}, "mean_difference": 0.933, "mean_absolute_difference_as_percent_of_the_mean_size": 1.4, "mean_absolute_difference_in_changes_between_members_as_percent_of_their_mean_size": 29.5}}}]}